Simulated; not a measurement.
{"formula": "K2SnGeBr6", "space_group": "R3", "property": "relaxed structure and formation energy", "method": {"name": "r²SCAN+rVV10", "program": "dft"}, "notes": ["A learned potential took the relaxation's first steps, and DFT finished it. No distortion of lower symmetry was looked for, except any that an order of spins or orbitals brings, so the crystal may be unstable against one.", "The values with spin–orbit coupling rest on a further run, with no atom moved. All the others leave it out.", "The hull is built from a list of measured and predicted phases of these elements, in the same method. Most of those were relaxed by a learned potential and then loosely by DFT, which in a few left the potential's cell as it was.", "A label such as K1 counts that element's sites, in the structure's order.", "Our list of phases has no other structure of this formula, so none was compared.", "The gap of a halide in r²SCAN+rVV10 is typically 25 to 35% too narrow, by our tests.", "With spin–orbit coupling a gap in r²SCAN+rVV10 is usually too narrow, so it needn't be nearer the real one than the gap without."], "structure": {"cell": {"a": 7.735, "c": 20.396}, "sites": [["K", "3a", 0, 0, 0], ["K", "3a", 0, 0, 0.5005], ["Sn", "3a", 0, 0, 0.7135], ["Ge", "3a", 0, 0, 0.2154], ["Br", "9b", 0.0019, 0.6001, 0.4508], ["Br", "9b", 0.0212, 0.4135, 0.9474]], "relaxed_in": "r²SCAN+rVV10", "before_relaxation": {"source": "a calculated one from the Alexandria database", "space_group": "R3", "cell": {"a": 7.834, "c": 21.377}, "sites": [["K", "3a", 0, 0, 0], ["K", "3a", 0, 0, 0.4995], ["Sn", "3a", 0, 0, 0.7132], ["Ge", "3a", 0, 0, 0.2151], ["Br", "9b", 0.0011, 0.5981, 0.4472], ["Br", "9b", 0.0197, 0.415, 0.9438]]}}, "values": {"formation_energy_eV_per_atom": -1.2, "energy_above_hull_meV_per_atom": 42, "cohesive_energy_eV_per_atom": 3.03, "band_gap_eV": 1.79, "gap_is_direct": true, "least_direct_gap_eV": 1.79, "density_g_per_cm3": 3.53, "volume_Å3_per_atom": 35.23, "magnetic_order": "none", "formation_energy_with_spin_orbit_eV_per_atom": -1.195, "band_gap_with_spin_orbit_eV": 1.61, "least_direct_gap_with_spin_orbit_eV": 1.61, "dimensions_of_bonding": 3, "is_polar": true, "nearest_neighbours_Å": {"Ge–Br": 2.59, "Sn–Br": 2.76, "K–Br": 3.26}, "neighbours": {"K1": "6 Br (3 at 3.30 and 3 at 3.37 Å) [KBr₆ octahedron, angles 75 to 110°]", "K2": "6 Br (3 at 3.26 and 3 at 3.40 Å) [KBr₆ octahedron, angles 75 to 111°]", "Sn": "6 Br (3 at 2.76 and 3 at 3.21 Å)", "Ge": "6 Br (3 at 2.59 and 3 at 3.10 Å)", "Br1": "1 Sn at 2.76 Å, 1 Ge at 3.10 Å and 2 K at 3.26 and 3.37 Å", "Br2": "1 Ge at 2.59 Å, 1 Sn at 3.21 Å and 2 K at 3.30 and 3.40 Å"}, "lowest_mixture_of_other_formulas": [{"formula": "K3Ge2Br7", "space_group": "P2_1/c", "share_of_atoms": 0.6, "formation_energy_eV_per_atom": -1.308, "structure_is_by_analogy": true}, {"formula": "KSn2Br5", "space_group": "I4/mcm", "share_of_atoms": 0.4, "formation_energy_eV_per_atom": -1.143, "structure_is_from": "the Materials Project"}], "energy_above_that_mixture_meV_per_atom": 42}, "notes_on_the_results": {"notes": ["Through its 6 Br, Sn shares corners with 6 Ge. Through its 6 Br, Ge shares corners with 6 Sn. That count leaves out K.", "The formation energy is relative to bcc K, grey Sn, diamond Ge and solid Br₂.", "No moments survive from a start with parallel spins.", "The band gap is direct, at Γ."], "on_the_method": {"known_error": "On compounds with a large volume per atom in our tests, it missed measured formation enthalpies by 0.06 eV per atom and volumes by 1.7% on average. Its competing phases and elements may have used any of our builds. Put on one zero, their energies agreed within 0.13 meV per atom in nine of ten, but about one magnetic run in fifty ended in another state."}}, "run_times": {"relaxation_and_ground_state": ["The learned potential PET-MAD, first guess at the structure, which DFT may not use (10 atoms): 11 s on 4 vCPUs (Intel Xeon).", "r²SCAN+rVV10 single point, 2 runs (10 atoms): 8 s (16 k-points) and 20 s (3×3×3 k-mesh, spin-polarised) on 4 vCPUs (Intel Xeon).", "r²SCAN+rVV10 relaxation (10 atoms, 3×3×3 k-mesh, 9 steps): 24 s on 4 vCPUs (Intel Xeon).", "r²SCAN+rVV10 relaxation (10 atoms, 5×5×5 k-mesh, 2 steps): 13 s on 16 vCPUs (Intel Xeon).", "r²SCAN+rVV10 single point with band energies (10 atoms, 3×3×3 k-mesh, bands at 52 k-points): 10 s on 16 vCPUs (Intel Xeon).", "r²SCAN+rVV10 single point with band energies (10 atoms, 3×3×3 k-mesh, bands at 4 k-points): 9 s on 4 vCPUs (Intel Xeon).", "r²SCAN+rVV10+SOC single point with band energies, 2 runs (10 atoms, 16 k-points): 11 s (bands at 8 k-points) and 12 s (with a search for the band edges over many further k-points) on 16 vCPUs (Intel Xeon).", "Together these used 17 vCPU-minutes."]}}